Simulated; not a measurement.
{"formula": "Cs2Hg3Ge2S8", "space_group": "P-1", "property": "effective masses", "method": {"name": "r²SCAN+rVV10 without spin–orbit coupling or phonons, as the bare bands' conductivity masses, averaged over each edge's carriers at 300 K", "program": "The DFT code and BoltzTraP2 26.3.1", "known_error": "In our tests against HSE06 with spin–orbit coupling, r²SCAN's mean masses were 8% off for the electrons of 12 semiconductors and 13% off for the holes of nine, which were mostly too light."}, "notes": ["A carrier's mass is the harmonic mean over directions.", "The distance to the next band is the least at one k-point, among the states within 0.1 eV of the edge.", "The remaining notes are on the crystal's structure and ground state.", "The gap in r²SCAN+rVV10 is typically 20 to 30% too narrow, by our tests."], "values": {"electron_mass_mₑ": 0.36, "electron_masses_by_direction_mₑ": {"at 3° from b": 0.24, "at 24° from the normal to the bc plane": 0.41, "at 9° from [10−1]": 0.6}, "electron_density_of_states_mass_mₑ": 0.37, "effective_density_of_conduction_states_at_300_K_per_cm3": 5.7e+18, "conduction_bottom_at": "Γ", "distance_to_the_next_conduction_band_eV": 0.42, "hole_mass_mₑ": 1.8, "hole_masses_by_direction_mₑ": {"at 4° from a": 0.78, "at 21° from [01−1]": 4.5, "at 19° from [011]": 5.2}, "hole_density_of_states_mass_mₑ": 2.3, "effective_density_of_valence_states_at_300_K_per_cm3": 8.9e+19, "valence_top_at": "Γ", "distance_to_the_next_valence_band_eV": 0.03}, "structure": {"cell": {"a": 6.601, "b": 7.812, "c": 9.03, "alpha": 107.9, "beta": 91.8, "gamma": 108.33}, "sites": [["Cs", "2i", 0.3938, 0.5414, 0.7546], ["Hg", "1a", 0, 0, 0], ["Hg", "2i", 0.1929, 0.9265, 0.6171], ["Ge", "2i", 0.2335, 0.8355, 0.2357], ["S", "2i", -0.0007, 0.7037, 0.0122], ["S", "2i", 0.1663, 0.647, 0.3815], ["S", "2i", 0.2159, 0.1187, 0.3722], ["S", "2i", 0.4487, 0.1372, 0.8488]], "relaxed_in": "r²SCAN+rVV10", "starting_structure": "a calculated one from the Materials Cloud three-dimensional crystals database, as copied in the data set Massive Atomic Diversity"}, "ground_state": {"method": "r²SCAN+rVV10", "program": "dft", "energy_above_hull_meV_per_atom": 0, "magnetic_order": "none"}, "run_times": {"this_property": ["r²SCAN+rVV10 single point with band energies, 5 runs (15 atoms, 24 k-points): from 13 s (bands at 71 k-points) to 27 s (bands at 320 k-points) on 16 vCPUs (AMD EPYC), summing to 1.8 min.", "BoltzTraP2, band interpolation and Boltzmann transport (15 atoms, 7 bands, 603 irreducible k-points): 7 s on 4 vCPUs (AMD EPYC).", "Together these used 28 vCPU-minutes."]}}